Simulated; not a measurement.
{"formula": "C5H5Cl2Ru", "space_group": "C2/c", "property": "Mössbauer parameters", "of": {"nucleus": "99Ru"}, "method": {"name": "r²SCAN+rVV10", "program": "dft", "known_error": "In our tests its isomer shifts missed 11 measured ones by 0.06 mm/s on average, of a range of 1.9."}, "notes": ["The parameters are for atoms at rest. Velocities are for the γ ray of 89.4 keV. The coupling is eQVzz, for the excited level's tabulated quadrupole moment Q of +231 mb (Stone, IAEA, INDC(NDS)-0833, 2021).", "The isomer shift is against Ru metal, from the density at the nucleus by a straight line that is fitted to the measured shifts of 11 sites. Four of those are complex ions, which we calculated in salts of our own choice. We haven't compared this nucleus's calculated couplings with measured ones.", "Where the asymmetry is near 1, the signs and Vzz's axis say little."], "caution": "The crystal's structure or ground state is in some doubt; see the notes after the results.", "values": {"sites": {"Ru": {"isomer_shift_mm_per_s": -0.61, "quadrupole_coupling_mm_per_s": 0.62, "Vzz_1e21_V_per_m2": 8.04, "asymmetry": 0.9, "Vzz_axis": "at 81° to its shortest bond (to C)"}}}, "structure": {"cell": {"a": 7.024, "b": 12.406, "c": 14.377, "beta": 99.04}, "sites": [["Ru", "8f", 0.1353, 0.035, 0.3308], ["C", "8f", 0.1057, 0.2078, 0.3557], ["C", "8f", 0.1002, 0.3799, 0.6186], ["C", "8f", 0.1229, 0.1564, 0.4452], ["C", "8f", 0.197, 0.3968, 0.5392], ["C", "8f", 0.2235, 0.3143, 0.6841], ["H", "8f", 0.014, 0.258, 0.1737], ["H", "8f", 0.0157, 0.1561, 0.4918], ["H", "8f", 0.0414, 0.4091, 0.8737], ["H", "8f", 0.1449, 0.4464, 0.479], ["H", "8f", 0.1916, 0.2839, 0.7504], ["Cl", "8f", 0.1823, 0.0387, 0.6848], ["Cl", "8f", 0.2413, 0.1328, 0.9022]], "relaxed_in": "r²SCAN+rVV10", "starting_structure": "a measured one from the Crystallography Open Database"}, "ground_state": {"method": "r²SCAN+rVV10", "program": "dft", "energy_above_hull_meV_per_atom": 145, "magnetic_order": "none"}, "notes_on_the_results": {"notes": ["By Löwdin's projections, Ru's d orbitals hold 6.94 electrons, and dxy + dx²−y² − (dxz + dyz)/2 − dz² is +0.16, with z along the axis of Vzz. These counts move charge from anions to cations, so they compare only between sites with like neighbours, and to about 0.03 electron. A positive imbalance makes Vzz more positive, but uneven p orbitals, which aren't counted, often outweigh it.", "The remaining notes are on the crystal's structure and ground state.", "In our tests on crystals of molecules, so narrow a gap in r²SCAN+rVV10 was typically 25 to 40% narrower than HSE06's."]}, "run_times": {"this_property": ["r²SCAN+rVV10 single point with electric field gradients (52 atoms, 75 k-points): 19 s on 16 vCPUs (AMD EPYC).", "r²SCAN+rVV10 single point (52 atoms, 75 k-points): 33 s on 16 vCPUs (AMD EPYC).", "Together these used 14 vCPU-minutes."]}}